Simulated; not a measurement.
{"property": "migration barrier, by several methods", "host": "ZnSe", "host_structure": "zinc-blende", "defect": "interstitial Cl", "charge": 1, "unpaired_electrons": 0, "definition": "The highest point of the lowest path that was found on which the guest can travel without end in at least one direction, counted from the defect's lowest form (a form is a relaxed local minimum), at a fixed charge and spin. As for diffusion in equilibrium, the path needn't pass through that form, though a guest that starts there has to get out of it first. The guest may take a host atom's site while that atom stays beside it (within 3.3 Å for the lowest form, unless the path has a lower one, and about 4.7 Å on the way, or 0.3 Å more in the larger cell). It leaves out the energy to form the defect, and any trapping at others. That path is r²SCAN's, for travel in all three dimensions. A rough first look in r²SCAN tried the charges +1 and −1. This one was taken as the lowest of those over part of the gap. It needn't be the stable one at a given Fermi level.", "in_every_method": "The structures are r²SCAN's, in fixed supercells on the host's r²SCAN lattice, and the other methods' values are at those. A method shares the doubts of those that it builds on. There is no zero-point, thermal or spin–orbit term, and the two functionals have no added dispersion term. The values are for supercells with no spin polarisation, and a state with opposite moments on two parts of the defect can be lower. A charged cell has a uniform background, and no correction, which would nearly cancel in a barrier.", "check_against_measurements": "Only the two functionals were set against measurements of anything like this defect. The search can miss a lower form or path, which no later method would mend, and a measured barrier can include trapping or be along a harder direction.", "methods": [{"method": "r²SCAN", "program": "dft", "how": "Plane-wave PAW DFT, on the host's r²SCAN lattice, with the supercell fixed and all atoms free. Forms were relaxed from many starts and joined by climbing-image elastic bands, in r²SCAN at 420 eV, in 64 sites with 2×2×2 k-points. The search then went on from its low forms and hops in 128 sites with one mean-value k-point. In all it took 82 relaxations and 51 bands in r²SCAN. r²SCAN's barrier is from single points on the deciding structures, at 520 eV with 2×2×2 k-points. Those runs were made earlier, and aren't among the times below.", "known_error": "It missed 10 loosely measured barriers of interstitials, most in nitrides, by 0.43 eV on average (at worst 1.15 too low).", "barrier_eV": 0.59}, {"method": "HSE06", "program": "dft", "how": "r²SCAN's value, plus the change from r²SCAN to HSE06 in self-consistent single points, in 64 sites at 520 eV with 2×2×2 k-points.", "known_error": "With its own structures it did about as well as r²SCAN on those.", "barrier_eV": 0.61}, {"method": "RPA+ on r²SCAN's orbitals", "program": "dft", "how": "r²SCAN's value, plus the change from r²SCAN to exact exchange with random-phase correlation and a local short-range correction, evaluated once on r²SCAN's orbitals. That is for the whole cell of 64 sites at 500 eV, without the cores' correlation, at the one k-point (½, ½, 0).", "known_error": "It wasn't checked on this sort of defect, and was no nearer than r²SCAN to other guests' measured barriers. Another k-point moved its change by up to 0.24 eV in a test with a small gap, and by 0.03 or less in four others.", "barrier_eV": 0.65, "each_run_with_its_scf": ["31.6 minutes on 32 vCPUs, with 25 GiB", "32.2 minutes on 32 vCPUs, with 25 GiB"]}, {"method": "RPA+ on HSE06's orbitals", "program": "dft", "how": "HSE06's value, plus the change from HSE06 to exact exchange with random-phase correlation and a local short-range correction, evaluated once on HSE06's orbitals. That is for the whole cell of 64 sites at 500 eV, without the cores' correlation, at the one k-point (½, ½, 0).", "known_error": "It wasn't checked on this sort of defect, and was no nearer than r²SCAN to other guests' measured barriers. Other k-points moved its change by up to 0.05 eV in five hops in Si and Ge.", "barrier_eV": 0.64, "each_run_with_its_scf": ["40.9 minutes on 32 vCPUs, with 33 GiB", "46.0 minutes on 32 vCPUs, with 33 GiB"]}, {"method": "CCSD(T) embedded in RPA+", "program": "dft", "how": "The value in RPA+ on HSE06's orbitals, plus the change when coupled cluster with singles, doubles and perturbative triples replaces it for 82 electrons on and around 1 Cl, 2 Se and 4 Zn, in the same cell and at the same k-point. It keeps about 8 to 11 virtual natural orbitals for each occupied one, with an MP2 correction for more. The rest of the crystal stays in RPA+.", "known_error": "It wasn't checked on this sort of defect, and was no nearer than r²SCAN to other guests' measured barriers. A larger region or more virtual orbitals moved it by up to 0.03 eV in five simple closed-shell hops.", "barrier_eV": 0.62, "each_run_with_its_scf_and_rpa": ["161.4 minutes on 60 vCPUs, with 52 GiB", "186.2 minutes on 60 vCPUs, with 52 GiB"]}], "warnings_in_those_runs": {"correlation_precision": "With these settings, the correlated method runs partly below double precision."}, "structures": {"about": "r²SCAN's places in the smaller cell, in Å, of the atoms near the change, at the minimum and then at the saddle, where like atoms are paired by nearness. The saddle needn't lie beside the minimum, so the arrows needn't show a single hop, and an atom's periodic image may be nearer to the guest than the place that is shown. A star marks CCSD(T)'s region.", "unit_cell_ang": [[5.666, 0.0, 0.0], [0.0, 5.666, 0.0], [0.0, 0.0, 5.666]], "supercell_ang": [[0.0, -11.332, 0.0], [-11.332, 0.0, 0.0], [0.0, 0.0, -11.332]], "atoms": ["Cl* 0.00 0.00 0.00 → -0.17 0.73 -0.47", "Se* -0.10 -1.93 -1.93 → -0.26 -1.44 -0.56", "Zn* -2.40 -1.96 -1.96 → -1.90 -2.19 -2.20", "Zn* -1.80 1.10 1.10 → -1.98 1.26 1.20", "Se* 0.06 -3.62 -3.61 → -0.26 -3.47 -3.44", "Zn* 1.26 -2.07 0.90 → 1.37 -2.22 1.08", "Zn* 1.26 0.89 -2.07 → 1.49 1.26 -2.28"]}, "run_times": ["r²SCAN single point, in the DFT code, 2 runs (65 atoms): 34 to 36 s each on 16 vCPUs (AMD EPYC).", "HSE06 single point, in the DFT code, 2 runs (65 atoms): 159 to 240 s each on 16 vCPUs (AMD EPYC, Intel Xeon).", "RPA+ single point on r²SCAN's orbitals, in the DFT code, 2 runs (65 atoms): 1,897 to 1,935 s each on 32 vCPUs (AMD EPYC).", "RPA+ single point on HSE06's orbitals, in the DFT code, 2 runs (65 atoms): 2,454 to 2,760 s each on 32 vCPUs (AMD EPYC).", "CCSD(T) within RPA+ single point on HSE06's orbitals, in the DFT code, 2 runs (65 atoms): 9,687 to 11,173 s each on 60 vCPUs (Intel Xeon)."]}